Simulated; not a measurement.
{"fragment": "WCl5", "formula": "WCl5", "face": "W(110)", "about": "Part of a network of reactions for the thermal atomic layer deposition of W on itself. The slab was cut from the crystal at rev-vdW-DF2's lattice (a = 3.172 Å), and is 6.7 Å thick, with its lowest 50% of atoms held. In rev-vdW-DF2's tests of this slab with Cl, CO and an adatom, a finer k-mesh than the energies' moved an energy of adsorption by up to 0.04 eV (2.1%), a wider cell (where the site was the same) by 0.010 eV (0.5%), and more held layers by 0.02 eV (0.8%), where the percentages are of those energies' mean size.", "method": "Plane-wave PAW DFT. rev-vdW-DF2 made the structures and vibrations, from starts that learned potentials proposed, and r²SCAN+rVV10, optB88-vdW and RPBE are single points on those structures. optB88-vdW is close kin to rev-vdW-DF2, so their agreement shows little, and RPBE has no dispersion, so it binds large fragments too weakly. A star marks what is adsorbed. Each fragment is alone in its cell on a clean face, where a film that grows is crowded and rough. Energies are electronic, with no zero-point energy unless they say so. The slab is W64, with its lowest 32 atoms held, in a cell of 1.14 nm² by 25 Å, with a dipole correction. Its k-mesh is 3×3 for structures and 3×3 for energies, which are extrapolated from a Gaussian smearing of 0.2 eV. Each energy had a search for lower electronic states. rev-vdW-DF2's also tested for a magnet, and the other methods have spin only where it found one. Free molecules and solids were relaxed in rev-vdW-DF2 too, in cells and meshes of their own, and each method has one cutoff for them and the slab. Atoms count as bonded within 1.22 times the sum of their covalent radii plus 0.1 Å, and hollows of different stacking aren't told apart. Wavenumbers are with the slab held still, so by the reduced mass the stretch of a bond to one of its atoms is too low, by up to about half where that atom is much the lighter.", "search": "The learned potential PET-MAD relaxed 112 starts, which were made by bringing the free molecule down onto the face, and as that could put its centre on the slab, 72 more that were docked. It then tried 96 changes to the lowest. Another learned potential relaxed 144 more starts. DFT relaxed 6 of the proposed structures. Its state came from none of those searches' starts, but from a second search or a saddle's descent.", "known_errors": ["Against 9 binding energies of H, O and small molecules on Ru, Rh and Ir, derived from measurements, the mean absolute error was 0.33 eV (29% of the mean size) in rev-vdW-DF2, 0.49 (43%) in r²SCAN+rVV10, 0.33 (29%) in optB88-vdW and 0.29 (25%) in RPBE. In rev-vdW-DF2, all of them were too strong. RPBE's error is mostly that of NH₃ and two alkanes, which it binds too weakly or not at all. In rev-vdW-DF2, 7 differences between them of over 0.2 eV (0.61 on average) were 25% off, and 100% had the right sign. So rev-vdW-DF2 missed our pass mark (0.2 eV and 25%, with differences under 50% off and 85% right in sign). Trends between faces are barely tested. No measured case had a halogen, a precursor or a large ligand, or was on Mo or a compound.", "In all 26 whole reactions that were checked against tabulated enthalpies (of metal halides, carbonyls and RuO₄), all four methods put the way from the gaseous precursor to the film too far uphill, by a mean 1.6 to 1.9 eV a molecule (47% to 57% of the mean size). Their spread doesn't show this error, and how it's shared among the steps is unknown.", "A random 75 early fragments were searched again, about three times as hard and from another seed. In rev-vdW-DF2 that found a state over 0.1 eV lower (3% of a mean formation energy) in 6 of them, by at most 0.8 eV. The larger ones among them had had about 50 to 65 starts on PET-MAD, where later ones have 112."], "first_starts_that_became_something_else_on_PET-MAD": {"WCl4* + Cl*": 32, "WCl3* + 2 Cl*": 13, "WCl2* + 3 Cl*": 13, "WCl* + 4 Cl*": 2}, "adsorption_energy_eV": {"reaction": "WCl5(g) → WCl5*", "unpaired_electrons_in_the_gas": 1, "rev-vdW-DF2": -5.7, "r²SCAN+rVV10": -6.14, "optB88-vdW": -5.54, "RPBE": -3.6, "range": "2.54 eV, 48% of their mean size (0.60 eV without RPBE)", "signs": "agree"}, "formation_energy_eV": {"reaction": "W(solid) + 5 HCl(g) → WCl5* + 2.5 H2(g)", "rev-vdW-DF2": -6.4, "r²SCAN+rVV10": -6.9, "optB88-vdW": -6.61, "RPBE": -4.13, "range": "2.77 eV, 46% of their mean size (0.50 eV without RPBE)", "signs": "agree"}, "desorption": {"about": "Whole, by detailed balance with an ideal gas, assuming that every collision sticks with no barrier, on 15 sites a nm². It may react sooner. The adsorbate's atoms vibrate harmonically on a rigid slab, with imaginary modes and those under 50 cm⁻¹ raised to that, which understates the entropy of what is loosely bound.", "°C": [200, 300, 400], "rev-vdW-DF2_zero_point_change_on_adsorbing_eV": 0.02, "free_energy_of_adsorption_at_10_Pa_eV": {"rev-vdW-DF2": [-4.25, -3.96, -3.68], "r²SCAN+rVV10": [-4.69, -4.41, -4.12], "optB88-vdW": [-4.1, -3.81, -3.52], "RPBE": [-2.16, -1.87, -1.58]}, "log10_rate_constant_per_s": {"rev-vdW-DF2": [-41.7, -31.3, -24.0], "r²SCAN+rVV10": [-46.4, -35.2, -27.3], "optB88-vdW": [-40.0, -29.9, -22.8], "RPBE": [-19.3, -12.8, -8.3], "range": [27.1, 22.4, 19.0], "range_without_RPBE": [6.4, 5.3, 4.5]}}, "in_rev-vdW-DF2": {"bonded": "W to 4 W; Cl to 1 W (×2); Cl to 2 W (×2)", "bonds_to_the_slab_Å": {"W1–W(s)": [2.71, 2.71, 2.89, 3.18], "Cl2–W(s)": [2.44], "Cl3–W(s)": [2.52, 2.74], "Cl4–W(s)": [2.45], "Cl5–W(s)": [2.52, 2.74]}, "own_bonds_Å": {"W1–Cl2": 2.48, "W1–Cl3": 2.58, "W1–Cl4": 2.44, "W1–Cl5": 2.57, "W1–Cl6": 2.39}, "bader_charge_e": -1.53, "bader_charges_e": {"W1": 1.16, "Cl2": -0.53, "Cl3": -0.54, "Cl4": -0.52, "Cl5": -0.54, "Cl6": -0.55}, "work_function_eV": {"clean": 5.02, "with_it": 5.57}, "d_band_centre_of_the_bonded_atoms_when_clean_eV": 0.0, "largest_move_of_a_slab_atom_Å": 0.19, "wavenumbers_cm-1": "14i 50 81 84 86 109 124 138 140 163 174 215 223 235 236 276 283 319", "poses_and_their_eV_above_it_on_the_structures_mesh": [["W to 4 W; Cl to 1 W (×2); Cl to 2 W (×2)", 0.0], ["W to 4 W; Cl to 3 W (×2); Cl to 1 W (×2)", 0.31]], "structure_Å": "W1 0.00 0.00 2.16; Cl2 -1.99 1.41 2.60; Cl3 -1.09 -2.33 2.24; Cl4 1.99 -1.40 2.41; Cl5 1.83 1.81 2.25; Cl6 0.04 -0.03 4.54; W(s) -1.20 -1.15 0.02; W(s) -2.02 1.43 0.17; W(s) 1.57 -1.11 0.01; W(s) 0.69 1.52 0.02; W(s) -0.24 -3.73 0.05; W(s) 3.44 1.48 0.04"}, "doubts": ["Some of these results are doubtful; see the notes after them."], "notes_on_the_results": {"doubts": ["In DFT 4 of its 6 starts didn't stay whole, and the lowest of those became WCl3* + 2 Cl*, so this minimum may be a high and short-lived one, whose energy is no guide to how strongly the face binds it."]}, "run_times": ["a search for a fragment's poses with the learned potential PET-MAD (70 atoms): 899 s on 16 vCPUs (AMD EPYC).", "relaxations with a learned potential, and not DFT (70 atoms): 24 s on one shared H100.", "rev-vdW-DF2 relaxation of a slab, 7 runs (64 to 70 atoms): 78 to 540 s each on 16 vCPUs (AMD EPYC, Intel Xeon).", "rev-vdW-DF2 single point on a slab, with a search for lower electronic states, 3 runs (64 to 70 atoms): 122 to 446 s each on 16 vCPUs (AMD EPYC, Intel Xeon).", "r²SCAN+rVV10 single point on a slab, with a search for lower electronic states, 2 runs (64 to 70 atoms): 151 to 317 s each on 16 vCPUs (AMD EPYC, Intel Xeon).", "optB88-vdW single point on a slab, with a search for lower electronic states, 2 runs (64 to 70 atoms): 45 to 135 s each on 16 vCPUs (AMD EPYC, Intel Xeon).", "RPBE single point on a slab, with a search for lower electronic states, 2 runs (64 to 70 atoms): 29 to 74 s each on 16 vCPUs (AMD EPYC, Intel Xeon).", "rev-vdW-DF2 force constants of an adsorbate by finite differences in the DFT code (70 atoms): 841 s on 16 vCPUs (AMD EPYC)."]}